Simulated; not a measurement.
{"formula": "CoZnSn", "space_group": "Pnma", "property": "electric field gradients and quadrupole couplings", "method": {"name": "r²SCAN", "program": "dft", "known_error": "In our tests on 74 crystals, none a known magnet or with a U, 83 quadrupole couplings lay typically 10% from the measured ones, but small ones can be far off, and in four salts with nearly degenerate d orbitals Fe's Mössbauer splittings were mostly 1.6 to 3 times too large."}, "notes": ["The gradients are for atoms at rest. Vzz is the tensor's principal value of largest size. A coupling is the size of eQVzz/h, for the isotope's tabulated quadrupole moment Q (Stone, IAEA, INDC(NDS)-0833, 2021).", "Spin–orbit coupling is left out, which can move the gradients at and beside Sn. In our tests it moved some heavy elements' by next to nothing, and Bi's in Bi₂Se₃ by over half.", "The gradients are those of the magnetic state, whose order, uneven filling of the orbitals or slight distortion can give a site a gradient or an asymmetry that the structure's symmetry forbids. Where it makes a site's atoms differ, the largest is given. An NQR line leaves out the hyperfine field of that order, which would split it.", "The remaining notes are on the crystal's structure and ground state.", "r²SCAN puts the magnetic metals Cr, Fe and Co too low in energy beside many of their compounds, so one that has been made can seem unstable, most of all where that element is among its competing phases. r²SCAN puts grey tin, the reference for Sn, about 0.1 eV per atom too far below white tin, the metal (against the real difference in Mehl et al., arXiv:2010.07168). So a metal's formation energy can be about 0.1 eV too high for each Sn atom, as our fit to measured intermetallics also finds, with a wide scatter. That changes its energy above the hull only where elemental Sn is a competing phase."], "caution": "Some of these results are doubtful; see the notes after them.", "structure": {"cell": {"a": 8.157, "b": 4.166, "c": 5.91}, "sites": [["Co", "4c", 0.1107, 0.25, 0.002], ["Zn", "4c", 0.3659, 0.25, 0.248], ["Sn", "4c", 0.3628, 0.25, 0.7565]], "relaxed_in": "r²SCAN", "starting_structure": "a calculated one from the Alexandria database"}, "values": {"sites": {"Co": {"Vzz_1e21_V_per_m2": -2.22, "asymmetry": 0.39, "Vzz_axis": "along b", "isotope": "59Co", "quadrupole_coupling_size_MHz": 22.5, "highest_NQR_line_MHz": 4.75}, "Zn": {"Vzz_1e21_V_per_m2": 7.18, "asymmetry": 0.8, "isotope": "67Zn", "quadrupole_coupling_size_MHz": 21.2, "highest_NQR_line_MHz": 5.79}, "Sn": {"Vzz_1e21_V_per_m2": 23.1, "asymmetry": 0.68}}}, "ground_state": {"method": "r²SCAN", "program": "dft", "energy_above_hull_meV_per_atom": 81, "magnetic_order": "antiferromagnetic"}, "notes_on_the_results": {"notes": ["By Löwdin's projections, Co's d orbitals hold 8.13 electrons, and dxy + dx²−y² − (dxz + dyz)/2 − dz² is −0.06, with z along the axis of Vzz. These counts move charge from anions to cations, so they compare only between sites with like neighbours, and to about 0.03 electron. A positive imbalance makes Vzz more positive, but uneven p orbitals, which aren't counted, often outweigh it.", "At Zn and Sn, a coarser mesh of k-points may change the gradient by up to a quarter, or by 0.04 × 10²¹ V/m² where it is small.", "Where the asymmetry is near 1, Vzz's sign and axis say little.", "The remaining notes are on the crystal's structure and ground state.", "DFT often gives a metal weak moments that the real one lacks, so this one's may not be real."]}, "run_times": {"this_property": ["r²SCAN single point with electric field gradients, 2 runs (12 atoms, spin-polarised): 89 s (420 k-points) and 4.2 min (936 k-points) on 16 vCPUs (Intel Xeon).", "r²SCAN single point (12 atoms, 420 k-points, spin-polarised): 89 s on 16 vCPUs (Intel Xeon).", "Together these used 1.9 vCPU-hours."]}}